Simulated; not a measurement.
{"formula": "Rb4GeSe4", "space_group": "P4_2/nmc", "property": "spin–orbit splittings at the band edges", "method": {"name": "r²SCAN with spin–orbit coupling", "program": "dft", "known_error": "In our tests on 11 semiconductors with no atom heavier than tellurium, r²SCAN's split-off energies were typically 5% under the measured ones (in Carrier and Wei, arXiv:cond-mat/0403409), while its gaps are usually too narrow, and its spin splittings have had only one test against measurement (Sakano et al., arXiv:1205.3005)."}, "notes": ["The bands, and so the gap, were made self-consistent with spin–orbit coupling, with no atom moved.", "The crystal has an inversion, which with time reversal keeps every level twofold, so no band's spins are split.", "The remaining notes are on the crystal's structure and ground state.", "The gap in r²SCAN+rVV10 is typically 20 to 30% too narrow, by our tests."], "caution": "Some of these results are doubtful; see the notes after them.", "values": {"r²SCAN_gap_without_the_coupling_eV": 2.29, "r²SCAN_gap_with_the_coupling_eV": 2.24, "valence_top_at": "Γ", "conduction_bottom_at": "Γ", "valence_spin_splitting_meV": 0, "valence_spin_splitting_coefficient_α_eV_Å": 0, "conduction_spin_splitting_meV": 0, "conduction_spin_splitting_coefficient_α_eV_Å": 0}, "structure": {"origin_choice": 2, "cell": {"a": 9.482, "c": 7.13}, "sites": [["Rb", "8g", 0.25, 0.024, 0.5877], ["Ge", "2a", 0.75, 0.25, 0.75], ["Se", "8g", 0.25, 0.541, 0.0677]], "relaxed_in": "r²SCAN+rVV10", "starting_structure": "a calculated one from the Alexandria database"}, "ground_state": {"method": "r²SCAN+rVV10", "program": "dft", "energy_above_hull_meV_per_atom": 19, "magnetic_order": "none"}, "notes_on_the_results": {"notes": ["Without the coupling, the valence edge at Γ has three levels within 57 meV. With it, the second pair of levels there lies 25 meV lower than the first, and the third 141 meV lower. The closest fit to one threefold level has a split-off energy of 118 meV. That doesn't count as a value, since without the coupling another level lies only 57 meV beyond them, and may be among those pairs.", "Without the coupling, the conduction edge isn't a threefold level that lies clear of the other bands, so it gets no split-off energy.", "The remaining notes are on the crystal's structure and ground state.", "The crystal lies 19 meV per atom above another structure of this formula, one built by analogy with a form of K₄GeSe₄, in space group P-43n."]}, "run_times": {"this_property": ["r²SCAN single point, 2 runs (18 atoms): 22 s (16 k-points) and 39 s (72 k-points) on 4 vCPUs (Intel Xeon).", "r²SCAN single point with band energies (18 atoms, 16 k-points, bands at 31 k-points): 12 s on 16 vCPUs (Intel Xeon).", "r²SCAN single point with band energies (18 atoms, 16 k-points, bands at 13 k-points): 31 s on 4 vCPUs (Intel Xeon).", "r²SCAN+SOC single point with band energies (18 atoms, 16 k-points, with a search for the band edges over many further k-points): 23 s on 16 vCPUs (Intel Xeon).", "Together these used 15 vCPU-minutes."]}}